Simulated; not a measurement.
{"series": "Wet etching by HF, with 3 further water molecules: Ge(GeH₃)–GeH₃, with H or OH on the centre", "what_changes": "the number of OH groups on the centre", "about": "These values are gathered from the members' own records, and the series may have further members that aren't given here. A pair of members is compared in the methods that have both. The methods disagree on it if two put it in opposite orders, each by more than any stated margin, and it's otherwise too close to tell if one is within that margin. Signs are counted likewise. A percentage is null where the mean size is within the margin. Agreement between methods doesn't show that they're right.", "quantities": [{"quantity": "the free-energy barrier at 25 °C, in kJ/mol, as the largest rise from the separate reactants, their complex or an intermediate", "methods_and_checks": ["Each cluster is a free molecule, whose name gives the bond that breaks after a dash, or as atoms 1 and 2 of its SMILES, and one step's rate isn't a film's etch rate. The functionals' values are def2-TZVPD single points by PySCF 2.15.1, in SMD water unless another continuum is named, on B3LYP-D4's structures, which a learned potential proposed, and with B3LYP-D4's vibrations. Any CCSD(T) is Psi4 1.11's DLPNO, with MP2's correction to the basis limit and ωB97M-V's solvation. The separate reactants are the cluster alone, and the etchant with its waters, each at 1 mol/L but for water, which is pure. Every method's barrier is along the path whose top is the lowest found by ωB97M-V, though it may start from a minimum beside that path, and every method's highest free energy is on that same path, which needn't be the lowest by the other methods. These calculations missed their check against measurements. ωB97M-V's barriers are 13 kJ/mol (17%) off on average for molecules in water, and order 49 of 53 clearly different pairs rightly, but its differences are about as far off as the measured ones are large. Against films' etch rates it's 27 kJ/mol (30%) off for Si, Ge and their compounds, and 44 (54%) too low for metals' oxides. It orders only 24 of 35 clear pairs of films rightly, and wrongly makes nitride faster than silica in dilute HF, and Ge slower than Si in H₂O₂."], "members": [{"member": "GeH₂(GeH₃)–GeH₃", "note": "Direct.", "ωB97M-V": 159.7, "PBE0-D3(BJ)": 163.4, "r²SCAN-D4": 153.8, "LC-ωPBE-D3(BJ)": 170.1, "CCSD(T)": 179.1, "ωB97M-V in C-PCM": 172.4}, {"member": "GeH(GeH₃)(OH)–GeH₃", "note": "Direct.", "ωB97M-V": 134.2, "PBE0-D3(BJ)": 135.8, "r²SCAN-D4": 127.7, "LC-ωPBE-D3(BJ)": 148.9, "ωB97M-V in C-PCM": 145.4}, {"member": "Ge(GeH₃)(OH)₂–GeH₃", "note": "Associative.", "ωB97M-V": 130.4, "PBE0-D3(BJ)": 127.1, "r²SCAN-D4": 120.7, "LC-ωPBE-D3(BJ)": 145.7, "ωB97M-V in C-PCM": 132.9}], "agreement": {"margin": 4.0, "all methods": {"on_each_member's_sign": {"agree": 3, "disagree": 0}, "on_each_pair's_order": {"agree": 2, "disagree": 0, "too_close_to_tell": 1}}, "PBE0-D3(BJ) against ωB97M-V": {"on_each_member's_sign": {"agree": 3, "disagree": 0}, "on_each_pair's_order": {"agree": 2, "disagree": 0, "too_close_to_tell": 1}, "mean_difference": 0.667, "mean_absolute_difference_as_percent_of_the_mean_size": 2.0, "mean_absolute_difference_in_changes_between_members_as_percent_of_their_mean_size": 23.9}, "r²SCAN-D4 against ωB97M-V": {"on_each_member's_sign": {"agree": 3, "disagree": 0}, "on_each_pair's_order": {"agree": 2, "disagree": 0, "too_close_to_tell": 1}, "mean_difference": -7.37, "mean_absolute_difference_as_percent_of_the_mean_size": 5.2, "mean_absolute_difference_in_changes_between_members_as_percent_of_their_mean_size": 13.0}, "LC-ωPBE-D3(BJ) against ωB97M-V": {"on_each_member's_sign": {"agree": 3, "disagree": 0}, "on_each_pair's_order": {"agree": 2, "disagree": 0, "too_close_to_tell": 1}, "mean_difference": 13.5, "mean_absolute_difference_as_percent_of_the_mean_size": 9.5, "mean_absolute_difference_in_changes_between_members_as_percent_of_their_mean_size": 16.7}, "ωB97M-V in C-PCM against ωB97M-V": {"on_each_member's_sign": {"agree": 3, "disagree": 0}, "on_each_pair's_order": {"agree": 2, "disagree": 0, "too_close_to_tell": 1}, "mean_difference": 8.8, "mean_absolute_difference_as_percent_of_the_mean_size": 6.2, "mean_absolute_difference_in_changes_between_members_as_percent_of_their_mean_size": 34.8}}}, {"quantity": "the path's highest free energy above the separate reactants at 25 °C, in kJ/mol", "methods_and_checks": ["Each cluster is a free molecule, whose name gives the bond that breaks after a dash, or as atoms 1 and 2 of its SMILES, and one step's rate isn't a film's etch rate. The functionals' values are def2-TZVPD single points by PySCF 2.15.1, in SMD water unless another continuum is named, on B3LYP-D4's structures, which a learned potential proposed, and with B3LYP-D4's vibrations. Any CCSD(T) is Psi4 1.11's DLPNO, with MP2's correction to the basis limit and ωB97M-V's solvation. The separate reactants are the cluster alone, and the etchant with its waters, each at 1 mol/L but for water, which is pure. Every method's barrier is along the path whose top is the lowest found by ωB97M-V, though it may start from a minimum beside that path, and every method's highest free energy is on that same path, which needn't be the lowest by the other methods. These calculations missed their check against measurements. ωB97M-V's barriers are 13 kJ/mol (17%) off on average for molecules in water, and order 49 of 53 clearly different pairs rightly, but its differences are about as far off as the measured ones are large. Against films' etch rates it's 27 kJ/mol (30%) off for Si, Ge and their compounds, and 44 (54%) too low for metals' oxides. It orders only 24 of 35 clear pairs of films rightly, and wrongly makes nitride faster than silica in dilute HF, and Ge slower than Si in H₂O₂."], "members": [{"member": "GeH₂(GeH₃)–GeH₃", "ωB97M-V": 159.7, "PBE0-D3(BJ)": 163.4, "r²SCAN-D4": 153.8, "LC-ωPBE-D3(BJ)": 170.1, "CCSD(T)": 179.1, "ωB97M-V in C-PCM": 172.4}, {"member": "GeH(GeH₃)(OH)–GeH₃", "ωB97M-V": 134.2, "PBE0-D3(BJ)": 135.8, "r²SCAN-D4": 127.7, "LC-ωPBE-D3(BJ)": 148.9, "ωB97M-V in C-PCM": 145.4}, {"member": "Ge(GeH₃)(OH)₂–GeH₃", "ωB97M-V": 130.4, "PBE0-D3(BJ)": 127.1, "r²SCAN-D4": 120.7, "LC-ωPBE-D3(BJ)": 145.7, "ωB97M-V in C-PCM": 132.9}], "agreement": {"margin": 4.0, "all methods": {"on_each_member's_sign": {"agree": 3, "disagree": 0}, "on_each_pair's_order": {"agree": 2, "disagree": 0, "too_close_to_tell": 1}}, "PBE0-D3(BJ) against ωB97M-V": {"on_each_member's_sign": {"agree": 3, "disagree": 0}, "on_each_pair's_order": {"agree": 2, "disagree": 0, "too_close_to_tell": 1}, "mean_difference": 0.667, "mean_absolute_difference_as_percent_of_the_mean_size": 2.0, "mean_absolute_difference_in_changes_between_members_as_percent_of_their_mean_size": 23.9}, "r²SCAN-D4 against ωB97M-V": {"on_each_member's_sign": {"agree": 3, "disagree": 0}, "on_each_pair's_order": {"agree": 2, "disagree": 0, "too_close_to_tell": 1}, "mean_difference": -7.37, "mean_absolute_difference_as_percent_of_the_mean_size": 5.2, "mean_absolute_difference_in_changes_between_members_as_percent_of_their_mean_size": 13.0}, "LC-ωPBE-D3(BJ) against ωB97M-V": {"on_each_member's_sign": {"agree": 3, "disagree": 0}, "on_each_pair's_order": {"agree": 2, "disagree": 0, "too_close_to_tell": 1}, "mean_difference": 13.5, "mean_absolute_difference_as_percent_of_the_mean_size": 9.5, "mean_absolute_difference_in_changes_between_members_as_percent_of_their_mean_size": 16.7}, "ωB97M-V in C-PCM against ωB97M-V": {"on_each_member's_sign": {"agree": 3, "disagree": 0}, "on_each_pair's_order": {"agree": 2, "disagree": 0, "too_close_to_tell": 1}, "mean_difference": 8.8, "mean_absolute_difference_as_percent_of_the_mean_size": 6.2, "mean_absolute_difference_in_changes_between_members_as_percent_of_their_mean_size": 34.8}}}, {"quantity": "the free energy of the whole reaction with the neutral reagent, between separate molecules with no explicit water at 25 °C, in kJ/mol", "methods_and_checks": ["Each cluster is a free molecule, whose name gives the bond that breaks after a dash, or as atoms 1 and 2 of its SMILES, and one step's rate isn't a film's etch rate. The functionals' values are def2-TZVPD single points by PySCF 2.15.1, in SMD water unless another continuum is named, on B3LYP-D4's structures, which a learned potential proposed, and with B3LYP-D4's vibrations. Any CCSD(T) is Psi4 1.11's DLPNO, with MP2's correction to the basis limit and ωB97M-V's solvation. The separate reactants are the cluster alone, and the etchant with its waters, each at 1 mol/L but for water, which is pure.", "Against eight measured equilibria, ωB97M-V's net reactions are 28 kJ/mol (109%) too favourable for the four in which HF replaces a borate's OH, and 6 (47%) off on average for the rest.", "Against the NBS tables (Wagman et al., J. Phys. Chem. Ref. Data 11, Suppl. 2, 1982), ωB97M-V in SMD hydrates a lone HF 14 kJ/mol (43%) too weakly, and a water 4 kJ/mol (16%) too strongly, which by itself makes the side with HF too high."], "members": [{"member": "GeH₂(GeH₃)–GeH₃", "ωB97M-V": -25.9, "PBE0-D3(BJ)": -11.1, "r²SCAN-D4": -23.6, "LC-ωPBE-D3(BJ)": -20.6, "CCSD(T)": -14.6, "ωB97M-V in C-PCM": -20.6}, {"member": "GeH(GeH₃)(OH)–GeH₃", "ωB97M-V": -50.6, "PBE0-D3(BJ)": -35.5, "r²SCAN-D4": -49.3, "LC-ωPBE-D3(BJ)": -45.6, "CCSD(T)": -39.9, "ωB97M-V in C-PCM": -47.0}, {"member": "Ge(GeH₃)(OH)₂–GeH₃", "ωB97M-V": -57.6, "PBE0-D3(BJ)": -43.6, "r²SCAN-D4": -58.6, "LC-ωPBE-D3(BJ)": -52.6, "CCSD(T)": -48.6, "ωB97M-V in C-PCM": -55.9}], "agreement": {"margin": 4.0, "all methods": {"on_each_member's_sign": {"agree": 3, "disagree": 0}, "on_each_pair's_order": {"agree": 3, "disagree": 0}}, "PBE0-D3(BJ) against ωB97M-V": {"on_each_member's_sign": {"agree": 3, "disagree": 0}, "on_each_pair's_order": {"agree": 3, "disagree": 0}, "mean_difference": 14.6, "mean_absolute_difference_as_percent_of_the_mean_size": 32.7, "mean_absolute_difference_in_changes_between_members_as_percent_of_their_mean_size": 3.5}, "r²SCAN-D4 against ωB97M-V": {"on_each_member's_sign": {"agree": 3, "disagree": 0}, "on_each_pair's_order": {"agree": 3, "disagree": 0}, "mean_difference": 0.867, "mean_absolute_difference_as_percent_of_the_mean_size": 3.4, "mean_absolute_difference_in_changes_between_members_as_percent_of_their_mean_size": 10.4}, "LC-ωPBE-D3(BJ) against ωB97M-V": {"on_each_member's_sign": {"agree": 3, "disagree": 0}, "on_each_pair's_order": {"agree": 3, "disagree": 0}, "mean_difference": 5.1, "mean_absolute_difference_as_percent_of_the_mean_size": 11.4, "mean_absolute_difference_in_changes_between_members_as_percent_of_their_mean_size": 0.9}, "CCSD(T) against ωB97M-V": {"on_each_member's_sign": {"agree": 3, "disagree": 0}, "on_each_pair's_order": {"agree": 3, "disagree": 0}, "mean_difference": 10.3, "mean_absolute_difference_as_percent_of_the_mean_size": 23.1, "mean_absolute_difference_in_changes_between_members_as_percent_of_their_mean_size": 7.3}, "ωB97M-V in C-PCM against ωB97M-V": {"on_each_member's_sign": {"agree": 3, "disagree": 0}, "on_each_pair's_order": {"agree": 3, "disagree": 0}, "mean_difference": 3.53, "mean_absolute_difference_as_percent_of_the_mean_size": 7.9, "mean_absolute_difference_in_changes_between_members_as_percent_of_their_mean_size": 11.4}}}]}